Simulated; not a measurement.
{"formula": "PbBi2S4", "space_group": "Pnma", "property": "the elastic constants, and the bulk, shear and Young's moduli, in a hybrid", "method": {"name": "small strains in a hybrid, starting from the crystal as relaxed in HSEsol", "program": "dft", "run_in": "HSEsol", "as_run": ["The DFT code strained the relaxed crystal in HSEsol. Its stresses are corrected for a coarse k-mesh by runs of r²SCAN."], "by_quantity": ["bulk modulus: HSEsol, Hill's mean"], "in_general": "The crystal is strained slightly along each independent direction, in the hybrid that relaxed it and its own magnetic order. Each cell's atoms are relaxed on a coarse k-mesh, and r²SCAN's change of stress on a fine one corrects for that, except in a magnetic or correlated insulator, or where a strain nearly closes r²SCAN's gap. The moduli are Hill's means at 0 K. The DFT code relaxes the crystal and each strained cell's atoms, and gives the stresses. Our own scripts combine them and fit the constants."}, "notes": ["The DFT code strained the relaxed crystal in HSEsol. Its stresses are corrected for a coarse k-mesh by runs of r²SCAN."], "caution": "Some of these results are doubtful; see the notes after them.", "structure": {"cell": {"a": 11.727, "b": 4.03, "c": 14.453}, "sites": [["Pb", "4c", 0.2425, 0.25, 0.1528], ["Bi", "4c", 0.0705, 0.25, 0.8921], ["Bi", "4c", 0.0943, 0.25, 0.3974], ["S", "4c", 0.0148, 0.25, 0.214], ["S", "4c", 0.058, 0.25, 0.5902], ["S", "4c", 0.2653, 0.25, 0.7999], ["S", "4c", 0.3422, 0.25, 0.5143]], "relaxed_in": "HSEsol", "starting_structure": "a measured one from the Crystallography Open Database"}, "values": {"bulk_modulus_in_GPa": 33, "shear_modulus_in_GPa": 24, "Young's_modulus_in_GPa": 57}, "notes_on_the_results": {"notes": ["Elastic constants in GPa (atoms relaxed under strains of about 1%, x along a and y in the plane of a and b): C₁₁ = 36.4, C₁₂ = 27.8, C₁₃ = 2.2, C₂₂ = 103, C₂₃ = 43.8, C₃₃ = 81.2, C₄₄ = 41.4, C₅₅ = 15.7, C₆₆ = 25.5.", "A polycrystal, by Hill's mean: bulk modulus 33.2 GPa, shear modulus 23.5 GPa, Young's modulus 57.1 GPa, Poisson's ratio 0.21. The crystal is so anisotropic that the mean is only a rough guide, since Reuss's and Voigt's bounds put the bulk modulus between 25.4 and 40.9 GPa.", "Held at HSEsol's lattice and not its own, and with its atoms relaxed, r²SCAN gives a bulk modulus of 56.1 GPa and a shear modulus of 28.9 GPa."]}, "run_times": {"this_calculation": ["r²SCAN relaxation in a fixed cell for the elastic constants, 7 runs (28 atoms, 32 k-points): from 34 s (7 steps) to 64 s (8 steps) on 16 vCPUs, summing to 5.2 min.", "HSEsol relaxation in a fixed cell for the elastic constants, 6 runs (28 atoms, 6 k-points): from 10 min (9 steps) to 20 min (10 steps) on 16 vCPUs, summing to 87 min.", "r²SCAN single point for the elastic constants, 6 runs (28 atoms, 6 k-points): 11 to 12 s each on 4 vCPUs (AMD EPYC), summing to 71 s.", "r²SCAN single point for the elastic constants, 6 runs (28 atoms, 32 k-points): 8 to 12 s each on 16 vCPUs, summing to 57 s.", "Together these used 25 vCPU-hours."]}}